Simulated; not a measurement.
{"film": "amorphous In–Ga–Zn oxide (In:Ga:Zn = 1:3:2)", "defect": "one H in an oxygen vacancy", "method": "Plane-wave PAW DFT in VASP 6.6.1, with the potentials In_d, Ga_d_GW, Zn, O and H, at 450 eV, in a periodic amorphous cell of about 72 metal atoms, made self-consistent at the one k-point (¼, ¼, ¼). Each run begins with a rough one in PBEsol, which in a charged cell gives a BRMIX warning, as it starts from neutral atoms. Every run is a single point at a structure that r²SCAN relaxed in our DFT code, in a cell that a learned potential had quenched. A defect's structure is a minimum from a search about one site. It needn't be the lowest there, nor its charge the stable one. The cell has one defect for about 100 O, and a uniform background cancels any charge. Its O are matched to the perfect film's by the least movement, which also names any vacant site, and a distance from the defect is from the nearest of that site and its H. r²SCAN and LAK are meta-GGAs, and HSE06 is a screened hybrid. A quadrupole coupling, as NMR sees it, is C_Q = eQV_zz/h, where V_zz is the largest principal value in size of the electric field gradient at the nucleus, with the atoms at rest and no spin. η is that tensor's asymmetry, from 0 to 1, and near 1 the sign of C_Q means little. Q is 2.85783 for ²H, −25.58 for ¹⁷O, 772 for ¹¹⁵In, 107 for ⁷¹Ga and 122 for ⁶⁷Zn, in mb (Pyykkö, Mol. Phys. 116, 1328, 2018), the last good to 8%. The cores are frozen, so their polarisation is left out. The atoms described are any H, any hydroxyl's O, the nearest metal to any H on metal and, where electrons are trapped, the nearby metal or pair of metals whose spheres gain most s electrons in r²SCAN. Beside an H, those must also match the metals that hold the electrons in our DFT code. If that leaves no O or no metal, the most changed one is added, which is that within 4 Å whose 1s level the defect moves most, up or down. In, Ga and Zn count as bonded to O within 2.65, 2.35 and 2.5 Å, and to H within 2.45, 2.2 and 2.25, and H to O within 1.3.", "film's_making": "The film is modelled by 8 cubic, periodic and stoichiometric cells of 168 atoms, with no surface and no hydrogen of their own. A learned potential cooled each from a melt, at 10 K/ps from 1,900 to 700 K, at no pressure. r²SCAN relaxed the cells to zero pressure, though a cube keeps a shear stress of about 1 GPa, and aged them: it put a vacancy (neutral, and +2) or a proton at each O, or a hydride beside each metal atom, relaxed, undid that and relaxed again, and kept any form that was over 0.04 eV lower with no O–O or metal–metal bond. A wider search can still find lower ones. A sputtered or ALD film isn't made so, and its structure may differ.", "known_errors": "Against PySCF's r²SCAN with all electrons in 11 small molecules, the gradients at In, Ga and Zn were on average 10 to 12% too small with the usual potentials, and 2 to 4% with semicore ones, which free the next s and p shells. With either they were about 4% too small at O, and 3% too large at H. In four cells of amorphous InGaZnO₄, semicore potentials raised In's by 10%, Ga's by 9% and Zn's by 4%. No value here is corrected for that. In five defects' cells with the usual potentials, a cutoff of 600 eV or four k-points moved an element's in r²SCAN by under 1% on average. No larger cell was tried, and no second code has repeated a film.", "lab_check": "Against seven measured couplings of Zn, Ga and O in crystalline oxides and hydroxides, r²SCAN's median miss was 20%, which misses our bar of 15%, LAK's 20% and HSE06's 18%. r²SCAN's were 20 to 26% too small at three Ga, 43% at the one Zn, and up to 17% too large at three O. With semicore potentials, which we tried afterwards, its median miss was 18%. We found none at In or H, or in a film.", "series": "Quadrupole couplings: single H atoms in oxygen vacancies in amorphous In–Ga–Zn oxide (In:Ga:Zn = 1:3:2)", "cell": {"name": "cell 8, site 146", "atoms_with_no_defect": "In12 Ga36 Zn24 O96", "side_Å": 12.84, "film's_density_g/cm³": 5.48}, "charge": "+1", "hydrogen_is": "H on metal", "metals_about_the_vacant_site_in_the_perfect_film": "In2GaZn", "atoms_within_4_Å_of_the_defect_or_described_below,_by_their_numbers_in_this_cell,_xyz_in_Å": "the vacant site: 0.11 0.43 0.19; H 167: 0.00 0.00 0.00; Zn 48: 0.25 -0.99 -1.33; In 11: -1.86 0.59 0.63; In 9: 1.87 0.09 1.71; O 109: 0.46 2.10 -1.86; O 131: -1.19 -0.10 2.49; O 110: -1.36 2.79 0.45; O 111: 1.77 -1.94 1.02; O 81: 2.88 1.07 0.20; O 89: -2.59 -1.16 -0.54; O 102: -0.68 -0.24 -2.84; Ga 15: 0.13 3.37 -0.54; O 130: 1.37 1.86 2.58; O 156: 0.19 -2.93 -1.18; Ga 38: -1.21 1.51 -2.62; O 86: -2.62 1.29 -1.45; Ga 27: 0.47 -3.22 0.64; Zn 54: 2.99 0.34 -1.45; O 136: 2.01 -0.97 -2.54; O 87: -1.09 -2.96 1.54; Zn 61: -0.39 -1.88 3.14", "nuclei": [{"nucleus": "²H of atom 167", "is": "an H on metal", "neighbours_(and_how_many_O_each_metal_has)": "Zn at 1.68 Å (3 O), In at 2.05 Å (5 O); nearest O at 2.76 and 2.81 Å", "C_Q_MHz": {"r²SCAN": 0.046, "LAK": 0.047, "HSE06": 0.047}, "η": {"r²SCAN": 0.56, "LAK": 0.57, "HSE06": 0.56}}, {"nucleus": "¹⁷O of atom 109", "is": "the most changed O within 4 Å", "neighbours_(and_how_many_O_each_metal_has)": "Ga at 1.86 Å (4 O), Ga at 1.92 Å (4 O), In at 2.12 Å (5 O)", "from_the_defect_Å": 2.67, "in_the_perfect_film": "Ga at 1.87 Å (4 O), Ga at 1.89 Å (5 O), In at 2.09 Å (5 O)", "moved_from_there_Å": 0.1, "in_the_perfect_film_in_r²SCAN": {"C_Q_MHz": 5.78, "η": 0.14}, "C_Q_MHz": {"r²SCAN": 4.41, "LAK": 4.21, "HSE06": 4.49}, "η": {"r²SCAN": 0.29, "LAK": 0.32, "HSE06": 0.27}}, {"nucleus": "⁶⁷Zn of atom 48", "is": "the nearest metal to an H on metal", "neighbours": "O at 1.93, 1.94 and 2.13 Å; H at 1.68 Å; nearest metal Ga at 2.98 Å", "from_the_defect_Å": 1.68, "in_the_perfect_film": "O at 1.94, 1.94, 1.99 and 2.15 Å; nearest metal Ga at 2.98 Å", "moved_from_there_Å": 0.14, "in_the_perfect_film_in_r²SCAN": {"C_Q_MHz": 23.3, "η": 0.32}, "C_Q_MHz": {"r²SCAN": 23.0, "LAK": 23.5, "HSE06": 23.5}, "η": {"r²SCAN": 0.47, "LAK": 0.45, "HSE06": 0.45}}], "other_atoms_within_4_Å": {"columns": "the atom (and its neighbours), its distance from the defect in Å, C_Q in MHz in the perfect film in r²SCAN, the same here in r²SCAN, LAK and HSE06, and η here in r²SCAN", "rows": ["In 11 (5 O and 1 H, was 6 O) 2.03 -109 149 148 158 0.47", "In 9 (4 O, was 5 O) 2.35 256 253 250 268 0.82", "O 131 (InGaZn) 2.70 4.36 4.61 4.26 4.85 0.39", "O 110 (In2GaZn) 2.79 2.62 3.31 3.16 3.43 0.48", "O 111 (In2Ga) 2.82 4.88 5.13 4.80 5.39 0.78", "O 81 (InZn2) 2.84 -2.57 3.65 3.29 3.87 0.55", "O 89 (In2Ga) 2.89 3.97 3.84 3.61 4.06 0.29", "O 102 (InGaZn) 2.93 2.90 2.96 2.85 3.10 0.45", "Ga 15 (4 O) 3.03 -26.6 43.3 43.5 44.3 0.32", "O 130 (InZn2) 3.06 5.56 5.93 5.47 6.15 0.53", "O 156 (Ga2Zn2, was Ga2Zn) 3.16 2.83 -1.63 -1.50 -1.78 1.00", "Ga 38 (4 O, was 5 O) 3.25 10.5 11.7 11.7 12.1 0.42", "O 86 (InGa2Zn) 3.26 2.96 -2.47 -2.39 -2.56 0.98", "Ga 27 (4 O) 3.31 -14.5 -14.7 -14.8 -15.7 0.02", "Zn 54 (3 O) 3.31 46.1 47.1 47.7 48.1 0.80", "O 136 (InGaZn2) 3.38 3.42 3.39 3.20 3.50 0.48", "O 87 (InGaZn2) 3.50 -2.51 -2.60 -2.58 -2.70 0.52", "Zn 61 (5 O) 3.68 28.1 26.9 27.6 27.1 0.26"]}, "run_times": ["r²SCAN ground state, with core levels and field gradients, in VASP, 2 runs (168 atoms): 643 to 898 s each on 16 vCPUs (Intel Xeon).", "LAK ground state, with core levels and field gradients, in VASP (168 atoms): 780 s on 16 vCPUs (AMD EPYC).", "HSE06 ground state, with core levels and field gradients, in VASP (168 atoms): 4,018 s on 16 vCPUs (AMD EPYC)."]}